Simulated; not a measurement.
{"formula": "Au5Sb3", "space_group": "P4/mmm", "property": "Bader charges", "method": {"name": "r²SCAN, with Bader's analysis of the density", "program": "our DFT code", "known_error": "In our tests on over 100 crystals, our DFT code's and VASP's mean charges of an element differed by 0.01 e in the median, and by about 0.3 e at most, in perchlorates, where our DFT code's match a calculation with all the electrons."}, "notes": ["Sites are numbered by element in the order of the structure's list, and are given only where an element's atoms differ by 0.05 e or more.", "A Bader charge is not an oxidation state: in a salt it's usually smaller, and in an alloy it also counts how the atoms share the space.", "Our own script averages the atoms' charges, and gives any maximum of the density on a bond between two like atoms of a non-metal or metalloid to those atoms.", "Electrons between the atoms, as in an electride, count as an atom's unless the density has a maximum there.", "The values leave out spin–orbit coupling."], "structure": {"cell": {"a": 7.731, "c": 2.961}, "sites": [["Au", "1a", 0, 0, 0], ["Au", "4k", 0.2347, 0.2347, 0.5], ["Sb", "1d", 0.5, 0.5, 0.5], ["Sb", "2e", 0, 0.5, 0.5]], "relaxed_in": "r²SCAN", "starting_structure": "a calculated one from the Alexandria database"}, "values": {"mean_charges_e": {"Au": -0.27, "Sb": 0.46}, "charges_of_unlike_sites_e": {"Au1": -0.06, "Au2": -0.33}, "mean_basin_volumes_Å3": {"Au": 21.8, "Sb": 22.7}}, "ground_state": {"method": "r²SCAN", "program": "our DFT code", "energy_above_hull_meV_per_atom": 87, "magnetic_order": "none"}, "notes_on_the_results": {"notes": ["The remaining notes are on the crystal's structure and ground state.", "The crystal's relaxation began in space group Pmm2 with 8 atoms in the primitive cell, and ended within 0.03 Å of the higher symmetry of space group P4/mmm."]}, "run_times": {"this_property": ["Our DFT code, r²SCAN single point with Bader charges (8 atoms, 500 k-points): 31 s on 4 vCPUs (AMD EPYC)."]}}